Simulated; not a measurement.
{"fragment": "MoO2Br2", "formula": "MoO2Br2", "covered_by": "O*, 7 in the cell, or 6.2 a nm²", "face": "Mo(110)", "about": "Part of a network of reactions for the thermal atomic layer deposition of Mo on itself. The slab was cut from the crystal at rev-vdW-DF2's lattice (a = 3.149 Å), and is 6.7 Å thick, with its lowest 50% of atoms held. In rev-vdW-DF2's tests of this slab with Cl, CO and an adatom, a finer k-mesh than the energies' moved an energy of adsorption by up to 0.03 eV (1.5%), a wider cell (where the site was the same) by 0.02 eV (0.8%), and more held layers by 0.02 eV (0.9%), where the percentages are of those energies' mean size. ", "method": "Plane-wave PAW DFT in our DFT code. rev-vdW-DF2 made the structures and vibrations, from starts that learned potentials proposed, and r²SCAN+rVV10, optB88-vdW and RPBE are single points on those structures. optB88-vdW is close kin to rev-vdW-DF2, so their agreement shows little. RPBE has no dispersion, so it binds large fragments too weakly, to the slab and to each other. A star marks what is adsorbed. Energies are electronic, with no zero-point energy unless they say so. PET-MAD ran with D3 dispersion. The slab is Mo64, with its lowest 32 atoms held, in a cell of 1.12 nm² by 22.5 Å, with a dipole correction. Its k-mesh is 2×2 shifted for structures and 3×3 for energies, which are extrapolated from a Gaussian smearing of 0.2 eV. Each energy had a search for lower electronic states. rev-vdW-DF2's also tested for a magnet, and the other methods have spin only where it found one. In a bond or a structure the slab's atoms are marked (s) and the layer's (l), and z is from the slab's highest atom under the layer alone. Atoms count as bonded within 1.22 times the sum of their covalent radii plus 0.1 Å, and hollows of different stacking aren't told apart. Wavenumbers are with the slab held still, so by the reduced mass the stretch of a bond to one of its atoms is too low, by up to about half where that atom is much the lighter. The layer is held still too, so the stretch of a heavy atom's bond to one of its light atoms can be several times too low. The layer's copies are spectators, and whatever the equation names is added to them. Every structure has that same count, which stay whole on the slab but are arranged anew, and its energy is taken against the layer alone, as its own search arranged it, which needn't be the lowest way. What is added can squeeze the spectators into the rest of a small cell, which can cost more than on a wide face at this coverage. Only a metal atom that is added, bare or in a complex, may bond to spectators, and not if one of its ligands is their like. Any other bond to one counts as another species, and so as another step. Whether such a layer would form, or last at a process's temperature, isn't tested here.", "the_layer_alone_in_rev-vdW-DF2": {"copies_by_their_bonds": {"O to 3 Mo": 7}}, "known_errors": ["Against 9 binding energies of H, O and small molecules on Ru, Rh and Ir, derived from measurements, the mean absolute error was 0.33 eV (29% of the mean size) in rev-vdW-DF2, 0.49 (43%) in r²SCAN+rVV10, 0.33 (29%) in optB88-vdW and 0.29 (25%) in RPBE. In rev-vdW-DF2, all of them were too strong. RPBE's error is mostly that of NH₃ and two alkanes, which it binds too weakly or not at all. In rev-vdW-DF2, 7 differences between them of over 0.2 eV (0.61 on average) were 25% off, and 100% had the right sign. So rev-vdW-DF2 missed our pass mark (0.2 eV and 25%, with differences under 50% off and 85% right in sign). Trends between faces are barely tested. No measured case had a halogen, a precursor or a large ligand, or was on Mo or a compound.", "In all 26 whole reactions that were checked against tabulated enthalpies (of metal halides, carbonyls and RuO₄), all four methods put the way from the gaseous precursor to the film too far uphill, by a mean 1.6 to 1.9 eV a molecule (47% to 57% of the mean size). Their spread doesn't show this error, and how it's shared among the steps is unknown.", "That check is of clean faces. Among spectators only two values were checked, water's binding among O on Ru and CO's barrier to burning among O on Rh (with 0.44 of a layer, against the measured 0.5), and the mean absolute error was 0.18 eV (20% of the mean size) in rev-vdW-DF2, 0.33 (37%) in r²SCAN+rVV10, 0.18 (21%) in optB88-vdW and 0.27 (30%) in RPBE. These are too few for a pass.", "A lower arrangement may exist. A fragment that is no step's reactant has seldom had such a start.", "Of 161 random states and tops on covered faces, a search twice as long from another seed found one lower by over 0.1 eV for 29 (18%), by 1.12 eV at most, and only a higher one for 25. It found one for 1 of the 2 that had none.", "In 14 random cases with no spin in the narrower cells, VASP's r²SCAN+rVV10 gave the saddles' heights over their two ends within 0.008 eV of this program's on average (1.0% of their mean size), and 0.04 eV at worst."], "search": "The learned potential PET-MAD relaxed 56 starts, and then 32 changes to the lowest. The starts brought the free molecule down onto the layer or into a hole in it, or took its poses from the clean face, so a lower form may lie behind a barrier. Some were set aside, as it bonded to a spectator (19 starts); it broke up (3 starts). Another learned potential relaxed the lowest again. DFT relaxed 6 of the proposed structures. The given state is from one that was taken from the path of a step.", "reaction": "MoO2Br2(g) → MoO2Br2*", "its_energy_eV": {"covered": {"rev-vdW-DF2": -4.2, "r²SCAN+rVV10": -4.8, "optB88-vdW": -4.07, "RPBE": -1.85, "range": "2.95 eV, 79% of their mean size (0.73 eV without RPBE)", "signs": "agree"}, "clean": {"rev-vdW-DF2": -5.44, "r²SCAN+rVV10": -6.05, "optB88-vdW": -5.37, "RPBE": -3.3}}, "rise_from_the_clean_face_eV": {"rev-vdW-DF2": 1.23, "r²SCAN+rVV10": 1.24, "optB88-vdW": 1.3, "RPBE": 1.45, "range": "0.22 eV, 17% of their mean size (0.07 eV without RPBE)", "signs": "agree"}, "entrance": "PET-MAD pressed the molecule through the layer onto the slab and lifted it off in several ways, and DFT relaxed only the highest point of the lowest one or two, with the height of its centre held and springs that keep its bonds from stretching far, which can raise it. A point whose layer then moved by over 0.8 Å is passed over, so the easiest way in may be lower. It lay 4.5 Å from the slab, and at -0.21 eV against the free molecule in rev-vdW-DF2. So no clear barrier over the gas was seen, but the potential may hide one further in.", "in_rev-vdW-DF2": {"bonded": "Mo to 4 Mo; Br to 2 Mo (×2); O to 3 Mo (×2)", "bonded_on_the_clean_face": "Mo to 4 Mo; Br to 3 Mo; Br to 2 Mo; O to 2 Mo; O to 3 Mo", "bonds_to_the_slab_Å": {"Mo1–Mo(s)": [2.51, 2.54, 2.7, 3.04], "Br2–Mo(s)": [2.82, 2.82], "Br3–Mo(s)": [2.71, 3.11], "O4–Mo(s)": [2.07, 2.1, 2.32], "O5–Mo(s)": [2.08, 2.16, 2.16]}, "own_bonds_Å": {"Mo1–Br2": 2.65, "Mo1–Br3": 2.66, "Mo1–O4": 2.1, "Mo1–O5": 2.11}, "bader_charge_e": -2.19, "bader_charges_e": {"Mo1": 0.89, "Br2": -0.46, "Br3": -0.47, "O4": -1.07, "O5": -1.08}, "work_function_eV": {"the_layer_alone": 5.21, "with_it": 5.08}, "wavenumbers_cm-1": "43 55 72 100 120 130 183 203 241 320 337 387 406 485 516", "to_the_nearest_spectators_Å": ["O4–O(l) 2.83", "O5–O(l) 2.92", "Br2–O(l) 3.24"], "structure_Å": "Mo1 0.00 0.00 1.78; Br2 0.02 2.56 2.45; Br3 2.54 -0.37 2.48; O4 -2.05 -0.19 1.35; O5 0.18 -2.04 1.27; Mo(s) -2.00 1.39 -0.03; Mo(s) -1.08 -1.20 -0.17; Mo(s) 0.74 1.52 -0.07; Mo(s) 1.70 -1.14 0.02; Mo(s) -0.26 3.90 -0.02; Mo(s) 4.36 -1.00 0.03; Mo(s) -3.75 -1.10 0.05; Mo(s) -0.15 -3.73 -0.04; O(l) -3.30 2.34 1.22; O(l) 1.32 -4.72 1.07; O(l) 0.84 5.33 0.99"}, "doubts": ["Some of these results are doubtful; see the notes after them."], "notes_on_the_results": {"doubts": ["On PET-MAD 14 of 56 starts of MoO2Br2* broke up, so it may split where it reaches the slab, as most of those starts put it in a ready hole in the layer. Its state is only the lowest that stayed whole.", "On PET-MAD 97 of 112 starts of MoO2Br2* on the clean face broke up, so it may split as it lands. Its state is only the lowest that stayed whole."]}, "run_times": ["a search for a fragment's layers with the learned potential PET-MAD (89 atoms): 1,288 s on 16 vCPUs (AMD EPYC).", "anneals by molecular dynamics, and relaxations with a learned potential, and not DFT (71 atoms): 128 s on one shared H100.", "relaxations with a learned potential, and not DFT, 2 runs (71 to 76 atoms): 1 to 2 s each on one shared H100.", "rev-vdW-DF2 relaxation of a slab in our DFT code, 11 runs (71 to 76 atoms): 40 to 342 s each on 16 vCPUs (AMD EPYC, Intel Xeon).", "rev-vdW-DF2 single point on a slab in our DFT code, with a search for lower electronic states, 7 runs (71 to 76 atoms): 17 to 616 s each on 16 vCPUs (AMD EPYC, Intel Xeon).", "a search for a fragment's poses with the learned potential PET-MAD (69 atoms): 492 s on 16 vCPUs (AMD EPYC).", "a search for a fragment's poses among spectators with the learned potential PET-MAD (76 atoms): 382 s on 16 vCPUs (AMD EPYC).", "r²SCAN+rVV10 single point on a slab in our DFT code, with a search for lower electronic states, 4 runs (71 to 76 atoms): 104 to 554 s each on 16 vCPUs (AMD EPYC, Intel Xeon).", "optB88-vdW single point on a slab in our DFT code, with a search for lower electronic states, 4 runs (71 to 76 atoms): 41 to 68 s each on 16 vCPUs (AMD EPYC).", "RPBE single point on a slab in our DFT code, with a search for lower electronic states, 4 runs (71 to 76 atoms): 33 to 55 s each on 16 vCPUs (AMD EPYC).", "rev-vdW-DF2 force constants of an adsorbate by finite differences in our DFT code (76 atoms): 746 s on 16 vCPUs (Intel Xeon).", "rev-vdW-DF2 relaxation with a molecule's height held in our DFT code, with the learned potential PET-MAD choosing the steps (76 atoms): 651 s on 16 vCPUs (Intel Xeon)."]}